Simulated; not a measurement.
{"formula": "LiPt7", "space_group": "Fm-3m", "property": "electric field gradients and quadrupole couplings", "method": {"name": "r²SCAN", "program": "dft", "known_error": "These runs use's own PAW data, which differ from the ground state's."}, "notes": ["The gradients are for atoms at rest. Vzz is the tensor's principal value of largest size. A site's number counts its element's sites in the structure's order.", "Spin–orbit coupling is left out, which can move the gradients at and beside Pt. In our tests it moved some heavy elements' by next to nothing, and Bi's in Bi₂Se₃ by over half."], "structure": {"cell": {"a": 7.794}, "sites": [["Li", "4a", 0, 0, 0], ["Pt", "4b", 0.5, 0.5, 0.5], ["Pt", "24d", 0, 0.25, 0.25]], "relaxed_in": "r²SCAN", "starting_structure": "a measured one from the Crystallography Open Database"}, "values": {"sites": {"Li": {"Vzz_1e21_V_per_m2": 0.0}, "Pt1": {"Vzz_1e21_V_per_m2": 0.0}, "Pt2": {"Vzz_1e21_V_per_m2": 6.73, "asymmetry": 0.13, "Vzz_axis": "along ⟨110⟩ (towards a neighbouring Li)"}}}, "ground_state": {"method": "r²SCAN", "program": "dft", "energy_above_hull_meV_per_atom": 0, "magnetic_order": "none"}, "notes_on_the_results": {"notes": ["By Löwdin's projections in the DFT code, Pt2's d orbitals hold 8.97 electrons, and dxy + dx²−y² − (dxz + dyz)/2 − dz² is −0.15, with z along the axis of Vzz. These counts move charge from anions to cations, so they compare only between sites with like neighbours, and to about 0.03 electron. A positive imbalance makes Vzz more positive, but uneven p orbitals, which aren't counted, often outweigh it.", "The gradient at Pt2 is what is left of large parts that cancel.", "We haven't compared a gradient at Pt2 with measurement, so the known error doesn't cover it."]}, "run_times": {"this_property": ["r²SCAN single point with electric field gradients (8 atoms, 15×15×15 k-mesh): 24 s on 4 vCPUs (Intel Xeon).", "r²SCAN single point with electric field gradients on a coarser k-mesh as a check (8 atoms, 12×12×12 k-mesh): 22 s on 4 vCPUs (Intel Xeon).", "r²SCAN single point (8 atoms, 9×9×9 k-mesh): 14 s on 4 vCPUs (AMD EPYC).", "Together these used 4.0 vCPU-minutes."]}}